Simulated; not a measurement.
{"material": "P3₁21 GeO₂(10-10) on monolayer MoSe₂", "what": "A dielectric film's permittivity, and the inverse capacitance of its ideal interface, calculated in r²SCAN+rVV10", "check_against_measurements": "The interface capacitance from this method failed its check against measurements, so it is only an ideal, abrupt interface's and shouldn't be taken for a real device's. On six measured capacitors it did worse than guessing, being about 60 m²/F too low for two of amorphous Al₂O₃, for which sapphire stood in, and from 7 too low to 9 too high for the others. The permittivities were far better than guessing, but also missed the bars that were set beforehand: the static one through a few crystals with soft modes, and the electronic one narrowly.", "cell": {"method": "Both lattices are from r²SCAN+rVV10 in VASP, and the channel is strained to fit the film. This is the pair's smallest fit, whose faces needn't be those that would grow. The learned potential PET-MAD, with D3's dispersion, relaxed 32 placings and chose the endings and how the two lie, on a thicker channel that was then cut to one layer. r²SCAN+rVV10 in our DFT code then relaxed the stack to 0.01 eV/Å, within any symmetry that it nearly had, and with the channel's furthest plane of atoms held where that potential left it. The DFT runs have no spin. It wasn't searched for unstable modes, and nothing tests whether the two would react.", "film": {"bulk_lattice_lengths_A": [4.927, 4.927, 5.651], "atoms": 90, "thickness_between_outer_atoms_A": 20.2, "plane_at_the_interface_before_relaxing": "4 O"}, "channel": {"bulk_lattice_lengths_A": [3.31, 3.31, 13.126], "atoms": 18, "thickness_between_outer_atoms_A": 3.4, "plane_at_the_interface_before_relaxing": "6 Se", "strain_in_the_plane": "−0.8% and −1.4%"}, "shortest_distance_across": "2.84 Å, from the channel's Se to the film's Ge"}, "warnings": ["The film meets the channel with a bare cut of its crystal, whose atoms lack neighbours. A real, passivated face may lie further off, and each Å of vacuum adds 11.3 m²/F."], "definitions": "The permittivity is along the film's normal. For a film of thickness t, 1/C per area is t/(ε ε₀) plus this one interface's inverse capacitance, and a capacitor's other interface adds its own. t counts from where the film would begin if all its atoms had the density of its middle, and each Å by which that plane is moved into the film adds 11.29/ε m²/F. A negative value only means that the film acts thinner than t. The added oxide thickness is the same quantity in Å of SiO₂. The channel's quantum capacitance is left out, and is a further term in series, which can be far larger. Here t counts from 2.43 Å above the channel's highest atom. Our DFT code's own output counts t from the input's dielectric_boundary, midway between the two sides, so it prints another value.", "with_relaxed_ions": {"method": "r²SCAN+rVV10, on 6×3 k-points with 0.026 eV of Fermi–Dirac smearing. A charged sheet over the film draws in 3×10¹² electrons per cm², and the values come from a straight line through the potential's change in the film. The ions relax in its field, at 0 K, with the film free along its normal and in shear but clamped in its plane. Constant forces cancel those that the first relaxation left.", "program": "Our DFT code (PAW, 500 eV)", "known_error": "The permittivity was a median of 4% from measurements at room temperature, on 39 crystals, but four of the five measured above 30 came out 18 to 110% too high. The inverse capacitance failed its check, and in trials on about 40 stacks a thicker film, a tighter relaxation or an electrode's finer k-mesh moved it by up to 0.8 m²/F, but for one that then fell into another structure.", "warnings": ["Some of these results are doubtful; see the notes after them."], "errors_from_the_lines_bend_and_any_leak_alone": {"permittivity": 0.06, "inverse_capacitance_m2_per_F": 0.2}, "static_permittivity": 6.47, "inverse_interface_capacitance_m2_per_F": 1.7, "added_oxide_thickness_A": 0.6, "notes_on_the_results": {"warnings": ["Relaxing the ions changes the inverse capacitance by 7 m²/F. So large a step can come from a soft shift of the whole film, which depends on this cell's own bonding."]}}, "with_frozen_ions": {"method": "r²SCAN+rVV10, on 6×3 k-points with 0.026 eV of Fermi–Dirac smearing. A charged sheet over the film draws in 3×10¹² electrons per cm², and the values come from a straight line through the potential's change in the film. The ions are frozen.", "program": "Our DFT code (PAW, 500 eV)", "known_error": "The permittivity was 5% too high on average, against 36 measured crystals. This inverse capacitance wasn't compared with measurements. A k-mesh twice as fine moved it by up to 0.3 m²/F on ten electrodes. VASP repeated it within 0.5 on five of the six stacks that had a value in both codes.", "errors_from_the_lines_bend_and_any_leak_alone": {"permittivity": 0.008, "inverse_capacitance_m2_per_F": 0.1}, "electronic_permittivity": 3.0, "inverse_interface_capacitance_m2_per_F": 8.9, "added_oxide_thickness_A": 3.1}, "bulk_crystal": {"method": "The dielectric response of the film's bulk crystal in r²SCAN+rVV10, along the film's normal, at 0 K and in a fixed cell", "program": "our DFT code", "known_error": "Against measurements, the electronic value was 5% too high on average (41 crystals). The static one was a median of 5% off (43), but up to 60% too high where a mode is soft, and over three times too high in rutile.", "pressure_at_this_lattice_GPa": -0.1, "static_permittivity": 6.02, "electronic_permittivity": 2.99}, "structure": {"about": "As relaxed above. The first 90 atoms are the film's.", "cell_in_the_plane_A": [[0.0, 5.651], [-9.855, 0.0]], "symbols": "O Ge O O O Ge Ge O O O Ge O O O Ge Ge O O O Ge O O O Ge Ge O O O Ge O O O Ge Ge O O O Ge O O O Ge Ge O O O Ge O O O Ge Ge O O O Ge O O O Ge Ge O O O Ge O O O Ge Ge O O O Ge O O O Ge Ge O O O Ge O O O Ge Ge O O Se Mo Se Se Mo Se Se Mo Se Se Mo Se Se Mo Se Se Mo Se", "positions_A": "-2.37 0.01 32.08; -6.61 1.36 31.20; -1.85 2.84 32.10; -4.95 0.93 30.83; -4.11 3.89 30.70; -2.47 4.17 31.16; -4.92 5.14 29.79; -1.62 4.53 29.64; -2.38 1.77 29.65; -4.25 0.00 28.28; -3.18 1.39 28.16; -4.06 2.85 27.81; -2.05 0.96 26.91; -1.38 3.85 26.46; -4.65 3.36 26.25; -2.19 -0.40 25.80; -3.83 4.72 25.52; -4.47 1.95 25.23; -1.58 0.12 24.26; -5.49 1.48 23.90; -1.51 2.90 23.54; -4.46 0.97 22.60; -3.82 3.85 22.23; -2.16 3.39 22.00; -4.65 -0.42 21.55; -1.35 4.77 21.29; -1.99 1.99 20.97; -4.01 0.07 20.01; -3.00 1.45 19.66; -4.00 2.82 19.19; -1.90 0.92 18.43; -1.19 3.87 17.91; -4.49 3.22 17.56; -2.06 -0.39 17.29; -3.65 4.62 16.95; -4.16 1.75 16.64; -1.54 0.30 15.79; -4.98 1.20 15.17; -1.09 2.95 14.76; -4.15 0.00 14.20; -3.09 3.37 12.79; -1.34 3.28 13.05; -4.52 4.06 13.50; -0.83 4.81 12.42; -0.87 1.85 12.12; -7.29 0.02 32.08; -1.68 1.36 31.20; -6.77 2.84 32.10; -9.88 0.93 30.83; -9.04 3.89 30.70; -7.39 4.17 31.16; -9.85 5.14 29.80; -6.55 4.53 29.64; -7.31 1.77 29.65; -9.18 0.00 28.28; -8.11 1.39 28.17; -8.99 2.85 27.81; -6.98 0.96 26.91; -6.30 3.85 26.47; -9.58 3.35 26.24; -7.12 -0.41 25.81; -8.76 4.71 25.52; -9.39 1.94 25.23; -6.51 0.11 24.27; -10.40 1.48 23.89; -6.47 2.89 23.54; -9.36 0.98 22.59; -8.75 3.84 22.18; -7.10 3.33 21.98; -9.54 -0.39 21.51; -6.29 4.72 21.28; -6.86 1.90 21.00; -8.93 0.12 19.96; -7.82 1.43 19.62; -8.68 2.93 19.27; -6.71 0.86 18.40; -6.16 3.76 17.54; -9.37 3.44 17.75; -6.92 -0.35 17.15; -8.60 4.83 17.01; -9.20 1.99 16.78; -6.45 0.35 15.63; -10.19 1.51 15.44; -5.31 2.77 14.41; -9.16 0.69 14.32; -8.12 0.14 11.86; -7.43 4.20 12.17; -9.64 0.56 12.66; -5.70 4.43 12.22; -8.31 2.96 12.81; -5.88 1.10 6.01; -7.52 2.03 7.68; -5.87 1.10 9.36; -9.17 1.10 6.01; -0.97 2.04 7.66; -9.20 1.11 9.31; -7.52 3.92 6.01; -9.18 4.86 7.68; -7.52 3.92 9.34; -2.61 1.10 6.00; -4.24 2.04 7.68; -2.60 1.10 9.35; -0.96 3.93 6.00; -2.60 4.87 7.67; -0.97 3.92 9.34; -4.24 3.93 6.01; -5.87 4.87 7.69; -4.22 3.93 9.35"}, "notes_on_the_results": {"warnings": ["At the interface, 1 O of the film's atoms lost at least half of their bonds within it."]}, "run_times": ["structure search with the learned potential PET-MAD and D3 (126 atoms): 377 s on 16 vCPUs (Intel Xeon).", "r²SCAN+rVV10 relaxation of the stack in our DFT code (108 atoms): 728 s on 16 vCPUs (AMD EPYC).", "r²SCAN+rVV10 gating of the stack with frozen ions in our DFT code (108 atoms): 711 s on 16 vCPUs (AMD EPYC).", "r²SCAN+rVV10 gating of the stack with relaxed ions in our DFT code (108 atoms): 1,422 s on 32 vCPUs (AMD EPYC).", "r²SCAN+rVV10 dielectric response of the bulk crystal in our DFT code (9 atoms): 50 s on 16 vCPUs (AMD EPYC)."]}